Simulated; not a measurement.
{"material": "amorphous Si₇₄Zr₂₁B₅ oxynitride with 19% N", "family": "silicate glasses and oxynitrides", "design": {"base": "Si", "second": "B", "second_percent": 5, "third": "Zr", "third_percent": 21, "fourth": null, "fourth_percent": 0, "nitrogen": 19}, "nominal_atomic_percent": {"B": 1.78, "N": 12.22, "O": 52.11, "Si": 26.39, "Zr": 7.49}, "method": "The learned potential PET-MAD-S 1.6 cooled 6 melts of about 100 atoms (starting temperature 4200 to 4400 K) at 120 K/ps, with its pressure corrected to DFT's, to 45% of their starting temperature, and then to 300 K in a few ps. r²SCAN+rVV10 then relaxed each glass's atoms and volume at 0 K. Springs kept the hot anions from pairing. So fast a quench leaves more disorder than a real glass has, and the composition may really crystallise or unmix. VASP then calculated the cells in r²SCAN+rVV10 at one k-point, without spin. A cell counts as relaxed if no force is over 0.15 eV/Å. A learned potential proposes how the ions follow a strain or a field, and directions in which it slides are pinned. That can leave one cell's modulus a fifth too high. The moduli are Voigt's averages, an upper bound. Neighbours are counted within 1.32 times the cation's usual distance to its three nearest anions, and their means are over the cations. The mean bond length averages each kind of bond's median. The formation energy is from the elements' crystals and molecules, whose runs had their own cutoff and k-meshes, with no correction. The electrons' responses are plain r²SCAN's. The spectrum is of independent electrons on a finer mesh, with the empty bands raised by HSE06's shift. Tauc's line is fitted where α is 30,000 to 200,000 per cm, and no gap is given where it ends well below the cells' lowest transitions. The index is at 633 nm, from ε∞ in a finite field, with that spectrum's dispersion.", "check_against_measurements": {"summary": "Against measurements on dense films and bulk glasses of oxides and oxynitrides, this method's mean error, and its root-mean-square error in a change, were: density 1% low and 5% (45 cases); Young's modulus 18% low and 21% (29 cases); index 1% high and 3% (34 cases); dielectric constant κ 3% low and 37% (76 cases); Tauc gap 13% low and 23% (31 cases, and 1 with no value). Over amorphous materials of all sorts, they were 1% high and 2% for 50 bond lengths, and 1% high and 13% for 53 coordination numbers. No formation energy or thermal conductivity was compared.", "properties": {"density": {"bar": "met", "least_change_taken_as_resolved": "12%"}, "Young's modulus": {"bar": "missed, with an error in a change of 21% (23% among films), against a bar of 11% and 64% for predicting no change", "least_change_taken_as_resolved": "26%"}, "refractive index": {"bar": "missed, with an error in a change of 4.1% among films, against a bar of 3.5% and 19% for predicting no change", "least_change_taken_as_resolved": "7%"}, "dielectric constant κ": {"bar": "missed, with an error in a change of 37% (45% among films), against a bar of 15% and 90% for predicting no change", "least_change_taken_as_resolved": "57%"}, "Tauc gap": {"bar": "missed, with an error in a change of 23%, against a bar of 9% and 39% for predicting no change", "least_change_taken_as_resolved": "26%"}, "mean bond length": {"bar": "missed, with an error in a change of 2.7% among films, against a bar of 2% and 22% for predicting no change", "least_change_taken_as_resolved": "4%"}, "mean coordination number": {"bar": "missed, with an error in a change of 13% (15% among films), against a bar of 10% and 69% for predicting no change", "least_change_taken_as_resolved": "17%"}}}, "density_g_per_cm3": {"mean": 3.04, "standard_error": 0.035, "cells": 6}, "youngs_modulus_gpa": {"mean": 98.778, "standard_error": 4.413, "cells": 6}, "refractive_index": {"mean": 1.73, "standard_error": 0.012, "cells": 4}, "static_dielectric_constant": {"mean": 7.163, "standard_error": 0.271, "cells": 4}, "tauc_gap_ev": {"mean": 4.544, "standard_error": 0.051, "cells": 4}, "mean_coordination": {"mean": 4.285, "standard_error": 0.035, "cells": 6}, "mean_bond_length_angstrom": {"mean": 1.768, "standard_error": 0.007, "cells": 6}, "formation_energy_ev_per_atom": {"mean": -2.637, "standard_error": 0.009, "cells": 6}, "reuss_lower_bound_on_youngs_modulus_gpa": 91.549, "neighbours": {"B": {"N": {"number": 0.909, "median_distance_angstrom": 1.469}, "O": {"number": 2.0, "median_distance_angstrom": 1.372}}, "N": {"B": {"number": 0.137, "median_distance_angstrom": 1.469}, "Si": {"number": 2.137, "median_distance_angstrom": 1.72}, "Zr": {"number": 0.726, "median_distance_angstrom": 2.126}}, "O": {"B": {"number": 0.07, "median_distance_angstrom": 1.372}, "Si": {"number": 1.534, "median_distance_angstrom": 1.63}, "Zr": {"number": 0.626, "median_distance_angstrom": 2.106}}, "Si": {"N": {"number": 0.987, "median_distance_angstrom": 1.72}, "O": {"number": 3.038, "median_distance_angstrom": 1.63}}, "Zr": {"N": {"number": 1.178, "median_distance_angstrom": 2.126}, "O": {"number": 4.356, "median_distance_angstrom": 2.106}}}, "spectrum": {"note": "Near and below the gap it includes the defect states that so fast a quench leaves.", "photon_energy_ev": [3.5, 4.0, 4.5, 5.0, 5.5, 6.0, 6.5, 7.0, 7.5], "epsilon_2": [0.002, 0.0, 0.033, 0.142, 0.312, 0.513, 0.922, 1.257, 1.704]}, "notes_on_the_results": {"remarks": ["HSE06's highest filled and lowest empty levels at Γ, which may be a defect's, lie 4.74, 4.29, 4.51, 3.43 eV apart in the cells. It puts the six levels on each side of the gap 1.06 eV further apart, on average, than r²SCAN does.", "Tauc's line is fitted to the cells' mean r²SCAN spectrum of independent electrons, raised by that much, where α is 30,000 to 200,000 cm⁻¹. α first reaches 10,000 cm⁻¹ at 4.80 eV and 100,000 cm⁻¹ at 6.15 eV.", "The cells' own indices are 1.714, 1.738, 1.759, 1.709, and those cells' mean density is 3.039 g/cm³."]}, "run_times": ["melt and quench on the learned potential PET-MAD-S 1.6 (with VASP's single points, to correct its pressure), 6 runs (98 to 101 atoms): 10,072 to 12,239 s each on 4 vCPUs (AMD EPYC).", "r²SCAN+rVV10 relaxation in VASP, 6 runs (98 to 101 atoms): 242 to 952 s each on 16 vCPUs (AMD EPYC, Intel Xeon).", "r²SCAN response to a field in VASP, 4 runs (98 to 101 atoms): 799 to 1,917 s each on 16 vCPUs (AMD EPYC, Intel Xeon).", "r²SCAN+rVV10 force constants in VASP, 4 runs (98 to 101 atoms): 268 to 687 s each on 16 vCPUs (AMD EPYC).", "r²SCAN+rVV10 elastic constants in VASP, 6 runs (98 to 101 atoms): 547 to 1,282 s each on 16 vCPUs (AMD EPYC, Intel Xeon).", "HSE06 levels in VASP, 4 runs (98 to 101 atoms): 141 to 304 s each on 16 vCPUs (AMD EPYC, Intel Xeon).", "r²SCAN optical spectrum in VASP, 4 runs (98 to 101 atoms): 346 to 1,147 s each on 16 vCPUs (AMD EPYC, Intel Xeon)."]}